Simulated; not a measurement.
{"formula": "Cs3NbTeS3", "space_group": "R3m", "property": "refractive index and optical absorption", "method": {"name": "r²SCAN+rVV10 by independent particles, moved to HSE06's gap, without excitons, local fields, phonons or spin–orbit coupling", "program": "dft", "known_error": "In our tests on 54 crystals with direct gaps over 1.2 eV, it missed the refractive index measured below the gap by 3% on average, while Abbe numbers were about a quarter too high, and absorption near the edge was often only half the measured."}, "notes": ["If p, d or f levels of Te form a band edge, spin–orbit coupling mixes them, which can brighten a weak or forbidden transition, though not one that parity forbids.", "The onsets share the error of HSE06's gap. In our tests on 150 semiconductors to which it gave 1 to 4 eV, HSE06 missed the measured gap by 0.3 eV on average, and was up to about 1 eV too narrow in ionic ones.", "Coordinates of k are in the reciprocal axes of the conventional cell.", "The remaining notes are on the crystal's structure and ground state.", "The gap in r²SCAN+rVV10 is typically 20 to 30% too narrow, by our tests.", "With spin–orbit coupling a gap in r²SCAN+rVV10 is usually too narrow, so it needn't be nearer the real one than the gap without."], "caution": "Some of these results are doubtful; see the notes after them.", "values": {"refractive_index_at_long_wavelengths": 2.11, "electronic_permittivity": 4.44, "refractive_index_at_589_nm": 2.26, "refractive_index_at_589_nm_by_polarisation": {"across c": 2.22, "along c": 2.33}, "birefringence_at_long_wavelengths": 0.058, "birefringence_at_589_nm": 0.109, "abbe_number": 8.1, "onset_of_direct_absorption_at_1_per_μm_eV": 3.09, "onset_above_band_gap_eV": 0.02, "onset_of_direct_absorption_at_10_per_μm_eV": 3.2, "direct_absorption_at_589_nm_per_μm": 0, "efficiency_of_an_ideal_solar_cell_0.5_μm_thick_by_direct_absorption_percent": 3.5}, "structure": {"cell": {"a": 11.181, "c": 8.512}, "sites": [["Cs", "9b", 0.1437, 0.8563, 0], ["Nb", "3a", 0, 0, 0.6184], ["Te", "3a", 0, 0, 0.3032], ["S", "9b", 0.2234, 0.7766, 0.3762]], "relaxed_in": "r²SCAN+rVV10", "starting_structure": "a calculated one from the Open Quantum Materials Database"}, "ground_state": {"method": "r²SCAN+rVV10", "program": "dft", "energy_above_hull_meV_per_atom": 53, "magnetic_order": "none"}, "notes_on_the_results": {"notes": ["Every transition is moved up by 0.55 eV, which makes the least direct gap 3.09 eV, as in HSE06. That is also its band gap, to within 0.02 eV.", "The transition across r²SCAN+rVV10's least direct gap, at the zone-boundary point k = (0, 1, 0.5), is weak: its Kane energy 2|p|²/m is 0.86 eV, as a mean over polarisations (0.45 across c and 1.7 along c). Several states lie at each end, and the Kane energy is summed over those at one end. The first transition at that point whose mean Kane energy is 1 eV or more lies 0.82 eV higher.", "Up to 10 eV, the mean ε₂, smoothed by 0.1 eV, has 5 peaks, of which the lowest in energy and the most prominent are 6.2 at 3.5 eV, 5.8 at 4.6 eV, 5.2 at 6.4 eV and 3.5 at 7.8 eV.", "Sunlight (AM1.5G) offers 1.5 mA/cm² above the band gap of 3.07 eV, of which a film 500 nm thick on a mirror, with no reflection at its front, absorbs 1.4. With only the radiative loss of a perfect absorber with that gap, a film's efficiency would be 3.5%.", "Spin–orbit coupling, which is left out, narrows the least direct gap by 0.18 eV, and may move the onsets by as much."]}, "run_times": {"this_property": ["HSE06 single point with band energies (8 atoms, 28 k-points, bands at 3 k-points): 17 s on 16 vCPUs (Intel Xeon).", "r²SCAN+rVV10 single point with independent-particle optics (8 atoms, 4×4×4 k-mesh, 94 bands, k·p interpolation between the k-points): 45 s on 4 vCPUs (Intel Xeon).", "r²SCAN+rVV10 single point with independent-particle optics (8 atoms, 4×4×4 k-mesh, 1 k-point for the optics, 26 empty bands): 34 s on 4 vCPUs (Intel Xeon).", "Together these used 9.8 vCPU-minutes."]}}